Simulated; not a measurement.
{"defect": "a vacancy of O", "passivant": "F", "place": "2.7 Å into the SnO from interface 1, SnO(001) under amorphous Al₂O₃", "stack": "amorphous Al₂O₃ on SnO(001)", "series": ["the passivants of one O vacancy (at O89, a vacancy of O) in a stack of amorphous Al₂O₃ on SnO(001), by the passivant"], "model": "The clean cell has 221 atoms and is 10.7 × 10.7 Å in the plane. It repeats 15 Å of SnO and 13 Å of amorphous Al₂O₃, with no vacuum. The periodic stack has 15 Å of SnO(001), at its own lattice, and 13 Å of amorphous Al₂O₃, with two abrupt interfaces and no hydrogen. The glass was melted and quenched between the crystal's faces, with springs to keep the crystal whole, on the learned potential NEP89, and then annealed on the learned potential PET-MAD, while a restraint kept the layers from polarising along the normal. This one was chosen from 8 that r²SCAN+rVV10 relaxed, by their energies, gaps, built-in fields and odd coordinations. r²SCAN+rVV10 aged it by keeping whichever of 350 local disturbances lowered it, and relaxed its atoms and its period. Every Sn keeps its four O neighbours, and the outer ones' lone pairs face the glass. Three of those bond to Al, at 2.65 to 2.96 Å, and no other bond crosses. The disorder of so small a cell leaves a built-in field of about 0.2 V/nm in the SnO, in r²SCAN+rVV10. It is one model of many possible local structures.", "method": "Plane-wave PAW DFT in our DFT code, with waves that fade out about a cutoff of 510 eV and end at 561, the one k-point (¼, ¼, ¼) and 0.01 eV of Gaussian smearing. The meta-GGA r²SCAN and the screened hybrid HSE06 each relaxed all the atoms, at a fixed lattice. In this stack r²SCAN has rVV10 and HSE06 has D3(BJ), and the others have no dispersion. The learned potential PET-MAD, which knows no charge, relaxed 64 starts of the bare defect and 48 with the passivant, and proposed their forms. Rough neutral single points, and then the relaxed states' orbitals, suggested which charges could be stable with the Fermi level between about -0.2 and 1.2 eV on HSE06's scale below. No charge past ±4 was tried, nor past ±2 in a cell that differs from the clean one only by an O atom or an added H. r²SCAN relaxed the likeliest forms, and any that were built by rule, with the charge +2, +1, 0, −1 or −2 when bare and +1, 0 or −1 with the passivant. In each charge that the bare defect or the passivated one held, it also relaxed any new form among the lowest two that another learned potential found from those forms and 32 or more distortions. For the bare and the passivated defect that search had two rounds, whose starts and forms are counted together, repeats included. The second had more and other distortions, and handed up to twice as many forms to r²SCAN. In the end each charge's Gaussian was moved across the layers from the defect's centre, by its fitted dipole over that charge and by 4 Å at most. The dipole was fitted again there, and that correction is the one used unless it gave a lower energy. The forms were then ranked again. HSE06 relaxed the lowest of them, and further starts. Each charge's lowest state was then solved again with a free spin and a search for lower electronic states. A charge counts only if it stays at the defect, and its periodic images are removed by this study's own solution of Komsa and Pasquarello's model for layered dielectrics. The single points are only of the charges that HSE06 holds. So small a cell can't show a shallow level. A layer's band edges are calculated apart, in the same functional on a k-mesh, and lined up by the potential at its inner atoms. They are the bulk material's, and lack a thin layer's confinement, though a monolayer's are those of the lone sheet. A crystal's have r²SCAN's shift from spin–orbit coupling, which nothing else has, and a glass's lie in the tails of its bands. No energy has vibrations or temperature.", "known_errors": "Against 10 measured activation energies of H₂'s reaction with dangling bonds and of the H's loss, with zero-point terms, HSE06 was 0.35 eV off on average (16% of their size). That missed our marks, but beat predicting no change between like cases. The others' mean misses were: HISS 0.36 eV (17%), r²SCAN 0.39 eV (18%). At the Si and Ge of a channel, its barriers counted from H₂ in the gas were on average 0.33 eV too low (21%), and its energies to free an H atom 0.48 eV too high (18%). Some of the measured barriers count from H₂ dissolved in the oxide, which could move that first error by 0.1 eV (6%) either way. Those are all in Si, SiGe, SiC or SiO₂, and no other material's, passivant's or step's energy was checked. r²SCAN's anharmonic X–H stretches were on average 2.6% from 12 measured ones, some of them on free surfaces. That failed our check, as it did no better between like cases than predicting no change. Against 10 measured levels of dangling bonds at Si and SiC under SiO₂, HSE06 was 0.58 eV off on average (28% of the gap). That failed our check, as it did no better between like cases than predicting no change. On Si its +1/0 levels were on average 0.31 eV too low (28%), and its 0/−1 levels 0.13 eV too high (12%). On SiC those of a C adatom over a second-layer C, which may not be the measured centre, were 2.01 eV too high (62%). Against 46 measured levels of main-group defects in bulk crystals, placed in the middle of such stacks' channels, HSE06 gave a value for 43, and was 0.13 eV off on average (7% of the gap). That missed our marks, but beat predicting no change between like cases. Against 24 measured levels of transition metals placed likewise, HSE06 was 0.18 eV off on average (13% of the gap). That passed our check. Against 9 measured levels in insulators, which are less surely assigned, HSE06 gave a value for 7, and was 0.54 eV off on average (8% of the insulator's calculated gap), mostly too low. That missed our marks, but beat predicting no change between like cases. Against 36 measured valence offsets at insulators, HSE06 was 0.73 eV off on average (36% of their size), mostly too low. That missed our marks, but beat predicting no change between like cases. HSE06's isotropic hyperfine couplings were a median of 22% from 9 measured ones. That missed our marks, but beat predicting no change between like cases. A 4×4 k-mesh moved r²SCAN's formation energies of seven defects by up to 0.03 eV (about 1%) in a stack on Si that is 12 Å wide, and a Si vacancy's by 0.18 eV (about 5%) in one of 11 Å. The search for forms had one round unless the method says two, and it can miss a lower one, above all in a glass. After one round, a harder search put some charge over 0.1 eV lower in r²SCAN in 18 of 70 random defects, by 0.55 eV on average (19% of those formation energies) and up to 1.3. After two, a third round did so in 8 of 50 others, by 0.47 eV on average (23% of those formation energies) and up to 1.0. A state with fewer than two unpaired electrons had our DFT code's light search for lower electronic states, and its standard one lowered none of 180 such states. In 139 defects, VASP's r²SCAN levels on the same structures differed by 0.02 eV on average (0.8% of the first layer's HSE06 gap). In 69 cases, VASP's r²SCAN binding energy on the same structures differed by 0.03 eV on average (0.5%).", "notes": ["The lone interstitial: In HSE06's charge +1 it brings the new bond Sn11–F222. In HSE06's charge −1 it brings the new bonds Sn11–F222 and Sn21–F222.", "At a level outside the gap of SnO, one of the two charges would in time give its carrier to those bands. It stays at the defect here, since this thin cell's gap is wider or its own atoms hold it.", "Bare: In HSE06 these atoms have left their sites in the clean stack, by up to 3.7 Å: in charge +2 and +1, Sn43. The energies and levels of such a charge include that rearrangement.", "With the passivant: In charge 0 it lies 1.7 Å into the SnO from interface 1, SnO(001) under amorphous Al₂O₃.", "With the passivant: In charge −1 it lies 1.4 Å into the SnO from interface 1, SnO(001) under amorphous Al₂O₃."], "conventions": "Edges, levels and orbitals count from each functional's own valence edge of SnO, where that layer comes nearest to the bare defect, though a lone interstitial inside that layer counts from the edge at its own place. A built-in field makes that edge vary with depth, which moves any energy that changes the charge. A binding energy is what it takes to remove the passivant, and a reaction energy is negative where passivation gives energy off. An energy at an edge or at mid-gap has the Fermi level there in SnO, and each defect in its lowest held charge. Atoms keep their numbers in the clean stack, added ones follow those, and z runs across the layers. Each near atom is at its periodic image nearest the defect, so a bond may cross the cell's edge. An IAO charge is an atom's charge in our DFT code's intrinsic atomic orbitals.", "band_edges_eV": {"HSE06": {"SnO": {"valence": 0.0, "conduction": 0.24}, "amorphous Al₂O₃": {"valence": -3.05, "conduction": 2.38}}, "HISS": {"SnO": {"valence": 0.0, "conduction": 0.4}, "amorphous Al₂O₃": {"valence": -3.66, "conduction": 2.85}}, "TASK": {"SnO": {"valence": 0.0, "conduction": 0.43}, "amorphous Al₂O₃": {"valence": -2.65, "conduction": 3.46}}, "r²SCAN": {"SnO": {"valence": 0.0, "conduction": -0.01}, "amorphous Al₂O₃": {"valence": -2.4, "conduction": 1.9}}, "G₀W₀ from HSE06, in the bulk crystal, on HSE06's scale, with no like correction to the defect's levels": {"known_error": "G₀W₀'s edges aren't shown to be better than the hybrids'. It has no vertex terms or vibrations, its gap of Si is 1.41 eV, or 26% over the 1.12 measured at room temperature, and a start from r²SCAN made seven crystals' gaps 6 to 15% narrower.", "SnO": {"valence": -0.73, "conduction": 0.07}}}, "binding_energy_eV": {"against a free F atom": {"with both in charge +1": {"HSE06": 4.8, "HISS": 4.5, "r²SCAN": 5.19}, "with both in charge 0": {"HSE06": 4.61, "HISS": 4.52, "r²SCAN": 4.95}}}, "effect on the gap of SnO": {"bare, it has the charge +2 across the gap, as a fixed charge or an ionised donor; with the passivant, it has the charge +1 across the gap, as a fixed charge or an ionised donor": ["HSE06", "HISS"], "bare, it has a deep level in the gap; with the passivant, it has the charge +1 across the gap, as a fixed charge or an ionised donor": ["TASK"]}, "lowest_held_charges_as_the_Fermi_level_rises_through_that_gap": {"bare": {"HSE06": ["+2"], "HISS": ["+2"], "TASK": ["+2", "0"], "r²SCAN": ["+2"]}, "passivated": {"HSE06": ["+1"], "HISS": ["+1"], "TASK": ["+1"], "r²SCAN": ["+1"]}}, "charge_transition_levels_eV": {"passivated": {"+1/0": {"HSE06": 0.79, "HISS": 0.94, "TASK": 0.65, "r²SCAN": 0.54}, "0/−1": {"r²SCAN": 0.78}}}, "agreement_of_the_functionals": {"spread_of_the_binding_energy_at_mid-gap": "0.80 eV, or 18% of HSE06's binding energy", "all_give_the_reaction_with_the_elements_one_sign": true}, "bare_at_mid-gap_in_HSE06": [{"charge": "+2", "net_spin_moment_mu_B": 0, "atoms": [{"atom": "Sn43", "bonds_angstrom": {"O200": 2.101, "O174": 2.132, "Sn44": 3.185}, "bond_angles_degrees": [92.8, 97.2, 121.6], "iao_charge": 0.91, "iao_charge_in_the_clean_stack": 0.92}, {"atom": "Sn34", "bonds_angstrom": {"O83": 2.112, "O96": 2.117, "O88": 2.121}, "bond_angles_degrees": [76.2, 79.5, 106.9], "iao_charge": 0.85, "iao_charge_in_the_clean_stack": 0.83}, {"atom": "Sn37", "bonds_angstrom": {"O86": 2.12, "O84": 2.122, "O68": 2.132}, "bond_angles_degrees": [76.1, 77.6, 107.5], "iao_charge": 0.84, "iao_charge_in_the_clean_stack": 0.83}, {"atom": "Sn44", "bonds_angstrom": {"O83": 2.012, "O86": 2.052, "O87": 2.096, "Sn43": 3.185}, "bond_angles_degrees": [85.8, 87.9, 91.4, 103.0, 122.9, 145.7], "iao_charge": 1.01, "iao_charge_in_the_clean_stack": 0.9}, {"atom": "Sn33", "bonds_angstrom": {"O94": 2.097, "O96": 2.119, "O81": 2.215}, "bond_angles_degrees": [75.1, 87.9, 109.6], "iao_charge": 0.87, "iao_charge_in_the_clean_stack": 0.83}, {"atom": "O70", "bonds_angstrom": {"Sn38": 2.081, "Sn47": 2.096, "Sn41": 2.217}, "bond_angles_degrees": [107.2, 119.8, 122.7], "iao_charge": -0.85, "iao_charge_in_the_clean_stack": -0.84}, {"atom": "Sn36", "bonds_angstrom": {"O84": 2.093, "O94": 2.102, "O71": 2.191}, "bond_angles_degrees": [74.6, 88.9, 106.4], "iao_charge": 0.86, "iao_charge_in_the_clean_stack": 0.83}, {"atom": "O67", "bonds_angstrom": {"Sn39": 2.067, "Sn45": 2.124, "Sn46": 2.228}, "bond_angles_degrees": [106.2, 121.0, 125.8], "iao_charge": -0.85, "iao_charge_in_the_clean_stack": -0.84}], "distances_across_the_defect_angstrom": {"Sn43–Sn44": 3.18, "Sn34–Sn44": 3.84, "Sn37–Sn44": 3.93, "Sn34–Sn37": 4.11, "Sn43–Sn37": 4.91, "Sn43–Sn34": 5.94}, "new_bonds_angstrom": {"Sn43–Sn44": 3.18, "Sn43–O174": 2.13, "Sn43–O200": 2.1}, "broken_bonds_angstrom": {"Sn33–O70": 2.68, "Sn36–O67": 2.82, "Sn38–O86": 2.93, "Sn39–O83": 3.07, "Sn43–O84": 4.44, "Sn43–O94": 6.03, "Sn43–O96": 5.82, "Al99–O209": 2.93}, "largest_move_of_a_host_atom_angstrom": {"within 5 Å": 3.73, "beyond": 0.62}, "localised_orbitals": [{"eV": 0.94, "spin": "both", "filling": 0.0, "share_on_the_near_atoms": 0.61, "largest_shares": {"Sn43": 0.32, "Sn44": 0.13, "O87": 0.05}}, {"eV": 1.22, "spin": "both", "filling": 0.0, "share_on_the_near_atoms": 0.42, "largest_shares": {"Sn43": 0.1, "Sn37": 0.06, "Sn34": 0.06, "Sn44": 0.03}}, {"eV": 1.72, "spin": "both", "filling": 0.0, "share_on_the_near_atoms": 0.38, "largest_shares": {"Sn34": 0.08, "Sn43": 0.06, "Sn37": 0.05, "O83": 0.03}}], "included_correction_for_periodic_images_eV": 0.17}], "passivated_in_HSE06": [{"charge": "+1", "net_spin_moment_mu_B": 0, "atoms": [{"atom": "F222", "bonds_angstrom": {"Sn43": 2.28, "Sn34": 2.305, "Sn44": 2.338}, "bond_angles_degrees": [106.9, 108.0, 139.1], "iao_charge": -0.54}], "new_bonds_angstrom": {"Sn34–F222": 2.31, "Sn43–F222": 2.28, "Sn44–F222": 2.34}, "largest_move_of_a_host_atom_angstrom": {"within 5 Å": 0.28, "beyond": 0.12}, "included_correction_for_periodic_images_eV": 0.05, "near_atoms_angstrom": {"F222": [0.01, 0.08, -0.69], "Sn44": [-1.74, -1.25, 0.11], "Sn43": [1.43, 1.69, 0.07], "O83": [-0.38, -2.47, -1.12], "Sn34": [1.13, -1.18, -2.26], "O96": [2.56, 0.27, -1.22], "O86": [-2.64, 0.21, -1.23], "O84": [0.0, 2.75, -1.16], "Sn37": [-1.46, 1.65, -2.39], "O88": [2.31, -2.48, -1.11], "Sn45": [1.04, -3.81, 0.05], "Sn41": [3.85, -1.05, 0.01], "O87": [-3.08, -2.47, -1.12], "O94": [2.67, 2.95, -1.26], "O200": [-0.2, 1.11, 4.04], "O68": [-2.72, 2.95, -1.31], "Sn47": [-4.03, 1.56, -0.1]}}, {"charge": "0", "net_spin_moment_mu_B": 1, "atoms": [{"atom": "F222", "bonds_angstrom": {"Sn43": 2.203, "Sn44": 2.247}, "bond_angles_degrees": [164.7], "iao_charge": -0.58}, {"atom": "Sn34", "bonds_angstrom": {"O88": 2.184, "O96": 2.309, "O83": 2.339}, "bond_angles_degrees": [73.0, 75.3, 121.3], "iao_charge": 0.66, "iao_charge_in_the_clean_stack": 0.83}], "new_bonds_angstrom": {"Sn43–F222": 2.2, "Sn44–F222": 2.25}, "largest_move_of_a_host_atom_angstrom": {"within 5 Å": 0.43, "beyond": 0.19}, "hirshfeld_spins": {"Sn34": 0.25, "Sn37": 0.22, "Sn29": 0.05, "Sn25": 0.04}, "hyperfine_couplings_MHz": [{"atom": "Sn29", "isotope": "Sn-119", "isotropic": -781.5, "principal_values": [-820.8, -765.3, -758.3]}, {"atom": "Sn34", "isotope": "Sn-119", "isotropic": 568.9, "principal_values": [95.1, 800.7, 810.8]}, {"atom": "Sn37", "isotope": "Sn-119", "isotropic": 484.9, "principal_values": [87.1, 678.0, 689.5]}, {"atom": "Sn25", "isotope": "Sn-119", "isotropic": -613.2, "principal_values": [-645.5, -600.1, -593.8]}], "localised_orbitals": [{"eV": 0.43, "spin": "up", "filling": 1.0, "share_on_the_near_atoms": 0.56, "largest_shares": {"Sn34": 0.21, "Sn37": 0.18, "Sn29": 0.05, "Sn25": 0.04}}], "included_correction_for_periodic_images_eV": 0.0}, {"charge": "−1", "net_spin_moment_mu_B": 0, "atoms": [{"atom": "F222", "bonds_angstrom": {"Sn44": 2.217, "Sn43": 2.222}, "bond_angles_degrees": [154.7], "iao_charge": -0.59}, {"atom": "Sn37", "bonds_angstrom": {"O86": 2.151, "O84": 2.203, "Sn34": 3.107}, "bond_angles_degrees": [93.8, 95.0, 101.6], "iao_charge": 0.48, "iao_charge_in_the_clean_stack": 0.83}, {"atom": "O68", "bonds_angstrom": {"Sn47": 2.123, "Sn40": 2.134, "Sn46": 2.144}, "bond_angles_degrees": [107.5, 108.9, 112.6], "iao_charge": -0.85, "iao_charge_in_the_clean_stack": -0.84}, {"atom": "Sn38", "bonds_angstrom": {"O92": 2.135, "O70": 2.136, "O87": 2.148}, "bond_angles_degrees": [77.9, 78.3, 111.4], "iao_charge": 0.82, "iao_charge_in_the_clean_stack": 0.83}, {"atom": "O86", "bonds_angstrom": {"Sn44": 2.114, "Sn37": 2.151, "Sn47": 2.171}, "bond_angles_degrees": [112.5, 114.8, 122.5], "iao_charge": -0.84, "iao_charge_in_the_clean_stack": -0.85}, {"atom": "Sn41", "bonds_angstrom": {"O92": 2.139, "O96": 2.159, "O88": 2.17}, "bond_angles_degrees": [75.6, 80.8, 104.1], "iao_charge": 0.91, "iao_charge_in_the_clean_stack": 0.91}, {"atom": "O70", "bonds_angstrom": {"Sn47": 2.101, "Sn38": 2.136, "Sn33": 2.2}, "bond_angles_degrees": [113.0, 114.6, 115.1], "iao_charge": -0.85, "iao_charge_in_the_clean_stack": -0.84}], "new_bonds_angstrom": {"Sn34–Sn37": 3.11, "Sn43–F222": 2.22, "Sn44–F222": 2.22}, "broken_bonds_angstrom": {"Sn37–O68": 2.67, "Sn38–O86": 2.73, "Sn41–O70": 2.68}, "largest_move_of_a_host_atom_angstrom": {"within 5 Å": 0.52, "beyond": 0.33}, "localised_orbitals": [{"eV": 0.53, "spin": "both", "filling": 1.0, "share_on_the_near_atoms": 0.58, "largest_shares": {"Sn34": 0.24, "Sn37": 0.21, "Sn29": 0.05, "Sn25": 0.04}}], "included_correction_for_periodic_images_eV": 0.06}], "higher_forms_with_the_passivant": {"charge 0": {"r²SCAN": [{"eV_higher": 0.47, "net_spin_moment_mu_B": 1, "new_bonds_angstrom": {"Sn34–F222": 2.21, "Sn37–F222": 2.37, "Sn44–F222": 2.33}, "broken_bonds_angstrom": {"Sn43–O96": 3.22}}]}}, "run_times": ["r²SCAN relaxation in our DFT code (221 atoms): 80 s on 16 vCPUs (AMD EPYC).", "search of the defect's forms with the learned potential PET-MAD, 6 runs (220 to 222 atoms): 219 to 531 s each on 16 vCPUs (AMD EPYC).", "r²SCAN single point with a search for lower states in our DFT code (221 atoms): 106 s on 16 vCPUs (AMD EPYC).", "r²SCAN rough single points on the proposed forms in our DFT code, 14 runs (220 to 222 atoms): 63 to 295 s each on 16 vCPUs (AMD EPYC, AMD EPYC 9755, Intel Xeon).", "r²SCAN relaxation in our DFT code, 67 runs (220 to 222 atoms): 12 to 29 s each on one H100.", "relaxations with a learned potential, and not DFT, 18 runs (220 to 222 atoms): 4 to 17 s each on one shared H100.", "r²SCAN single point with a search for lower states in our DFT code, 9 runs (220 to 222 atoms): 12 to 18 s each on one H100.", "HSE06 relaxation in our DFT code (221 atoms): 338 s on 16 vCPUs (AMD EPYC).", "HSE06 single point with a search for lower states in our DFT code (221 atoms): 36 s on one H200.", "HSE06 relaxation in our DFT code, 12 runs (220 to 222 atoms): 16 to 39 s each on one H100.", "HSE06 single point with a search for lower states in our DFT code, 9 runs (220 to 222 atoms): 35 to 85 s each on one H100.", "HISS single point with a search for lower states in our DFT code, 6 runs (220 to 221 atoms): 49 to 54 s each on one H100.", "HISS single point with a search for lower states in our DFT code (221 atoms): 60 s on one H200.", "TASK single point with a search for lower states in our DFT code, 6 runs (220 to 221 atoms): 11 to 13 s each on one H100.", "TASK single point with a search for lower states in our DFT code (221 atoms): 124 s on 16 vCPUs (AMD EPYC).", "single point with HSE06+D3(BJ) in our DFT code (4 atoms): 22 s on 16 vCPUs (Intel Xeon)."]}